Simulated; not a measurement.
{"formula": "Yb2Fe12P7", "space_group": "P-6", "property": "orbital make-up of the electronic states", "method": {"name": "r²SCAN, with Löwdin's projections of the states", "program": "our DFT code", "known_error": "In our tests on 61 crystals, our DFT code and VASP agreed within 0.05 eV on a centre and 1 point on a share nine times in ten, but another choice of orbitals often changes a share by 10 to 60% of itself, and typically moves a centre by 0.1 eV, or by 0.3 for an early metal's d and 0.7 for a metal's p."}, "notes": ["Our DFT code projects the states on free atoms' orbitals, made orthogonal by Löwdin's method, and our own script averages over energy, so counts and shares are approximate.", "A shell's centre is the mean energy of the middle 80% of its filled states, over all its element's atoms, and its marks are the means around their 10% and 90% points. Its count includes its share of the bonds, so a formally empty shell has one too.", "Energies are from the Fermi level, and states are counted down to −12 eV, or −17 for Yb 5d and P 3p. A shell may have gaps between its marks, so its centre is a mean and needn't be a level. Weight in a distant band can pull a mark far out, and the centre too.", "Densities of states are of both spins, and are converged to about 5%, except beside narrow peaks and in dips. Those at the Fermi level are averaged over about 0.1 eV, so beside a steep edge they take in its tail.", "The rest of the states lies in shells that aren't named, such as most elements' outer s, or in no orbital, as between the atoms. Most metals' empty p shells aren't projected on, so their neighbours' counts and shares take in part of that weight.", "The d shell of Yb is wide enough to take in part of the neighbours' states, so its weight in the filled states and at the Fermi level can be too high.", "These states are calculated without spin–orbit coupling, which would split Yb 4f.", "The remaining notes are on the crystal's structure and ground state.", "r²SCAN binds trivalent Yb too weakly, by about 0.6 eV for each Yb atom beyond its usual error, and divalent YbCl₂ by 0.4, in our tests against measurement. r²SCAN puts the magnetic metals Cr, Fe and Co too low in energy beside many of their compounds, so one that has been made can seem unstable, most of all where that element is among its competing phases.", "r²SCAN puts ytterbium's filled 4f states too high, which often closes a gap.", "r²SCAN can give a metal moments that are too large, or that the real one lacks, and can choose the wrong order."], "caution": "The crystal's structure or ground state is in some doubt; see the notes after the results.", "values": {"filled_shells": {"Yb 5d": {"electrons_per_atom": 2.5, "centre_eV": null, "lower_mark_eV": null, "upper_mark_eV": -0.9}, "Yb 4f": {"electrons_per_atom": 13.6, "centre_eV": -0.51, "lower_mark_eV": -0.7, "upper_mark_eV": -0.4}, "Fe 3d": {"electrons_per_atom": 6.8, "centre_eV": -2.99, "lower_mark_eV": -5.3, "upper_mark_eV": -0.9}, "P 3p": {"electrons_per_atom": 3.9, "centre_eV": -5.16, "lower_mark_eV": -7.2, "upper_mark_eV": -1.9}}, "states_at_the_fermi_level_per_eV_per_atom": 0.58, "mean_states_per_eV_per_atom_in_ranges_from_the_fermi_level": {"−1.5 to 0 eV": 1.47, "−0.3 to 0 eV": 0.7, "0 to 0.3 eV": 0.6, "0 to 1.5 eV": 0.84}, "shares_at_the_fermi_level_percent": {"Fe 3d": 69, "Yb 4f": 12, "P 3p": 9, "Yb 5d": 4, "the rest": 6}, "states_at_the_fermi_level_per_eV_per_atom_of_its_element": {"Yb 5d": 0.23, "Yb 4f": 0.72, "Fe 3d": 0.7, "P 3p": 0.16}}, "structure": {"cell": {"a": 9.373, "c": 3.561}, "sites": [["Yb", "1a", 0, 0, 0], ["Yb", "1d", "1/3", "2/3", 0.5], ["Fe", "3j", 0.0936, 0.3798, 0], ["Fe", "3j", 0.3904, 0.2144, 0], ["Fe", "3k", 0.0514, 0.7611, 0.5], ["Fe", "3k", 0.5292, 0.1104, 0.5], ["P", "1e", "2/3", "1/3", 0], ["P", "3j", 0.0811, 0.6203, 0], ["P", "3k", 0.2446, 0.0422, 0.5]], "relaxed_in": "r²SCAN", "starting_structure": "a calculated one from the Materials Project"}, "ground_state": {"method": "r²SCAN", "program": "our DFT code", "energy_above_hull_meV_per_atom": 24, "magnetic_order": "antiferromagnetic", "kind_of_order_is_decided_in_this_method": false}, "notes_on_the_results": {"notes": ["Part of Yb 5d lies far down, among the s bands, which pull its lower mark down to −12.4 eV, and can pull its centre too, which comes out at −4.93 eV, so neither is given as a value.", "Within 1.5 eV of the Fermi level the density of states, per eV and atom and averaged over about 0.1 eV, is highest (4.91) at −0.50 eV. It stays above half of that from −0.62 to −0.38 eV. Within 1.5 eV of the Fermi level it is lowest (0.58) at the Fermi level.", "The remaining notes are on the crystal's structure and ground state.", "The magnetic order is undecided, since the lowest states are too close to rank with confidence.", "A non-collinear magnetic order, of which none was calculated, is likely to be lower.", "In its magnetic order, a distortion strains the crystal by up to 0.5% and shifts atoms by up to 0.03 Å, which is averaged out in the structure that is given."]}, "run_times": {"this_property": ["Our DFT code, r²SCAN single point with density of states (42 atoms, 120 k-points, 504-point k-mesh for the density of states, spin-polarised): 43 min on 16 vCPUs (AMD EPYC)."]}}